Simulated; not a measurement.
{"formula": "SrSn2Sb", "space_group": "P4/mmm", "property": "Bader charges", "method": {"name": "r²SCAN+rVV10, with Bader's analysis of the density", "program": "our DFT code", "known_error": "In our tests on over 100 crystals, our DFT code's and VASP's mean charges of an element differed by 0.01 e in the median, and by about 0.3 e at most, in perchlorates, where our DFT code's match a calculation with all the electrons."}, "notes": ["A Bader charge is not an oxidation state: in a salt it's usually smaller, and in an alloy it also counts how the atoms share the space.", "Our own script averages the atoms' charges, and gives any maximum of the density on a bond between two like atoms of a non-metal or metalloid to those atoms.", "Electrons between the atoms, as in an electride, count as an atom's unless the density has a maximum there.", "The values leave out spin–orbit coupling."], "values": {"mean_charges_e": {"Sr": 1.31, "Sn": -0.25, "Sb": -0.8}, "mean_basin_volumes_Å3": {"Sr": 18.6, "Sn": 30.2, "Sb": 34.3}}, "structure": {"cell": {"a": 4.723, "c": 5.079}, "sites": [["Sr", "1a", 0, 0, 0], ["Sn", "2e", 0, 0.5, 0.5], ["Sb", "1c", 0.5, 0.5, 0]], "relaxed_in": "r²SCAN+rVV10", "starting_structure": "a calculated one from the Alexandria database"}, "ground_state": {"method": "r²SCAN+rVV10", "program": "our DFT code", "energy_above_hull_meV_per_atom": 134, "magnetic_order": "none"}, "run_times": {"this_property": ["Our DFT code, r²SCAN+rVV10 single point with Bader charges (4 atoms, 1,764 k-points): 20 s on 4 vCPUs (AMD EPYC)."]}}